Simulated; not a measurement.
{"material": "amorphous SiO₂/largely crystalline HfO₂ with an oxide layer of 75% Yb and 25% Ta", "family": "dipole layers between amorphous silica and largely crystalline hafnia", "design": {"dopant": "Yb", "codopant": "Ta", "share": 25}, "added_cations_1e14_per_cm2": {"Ta": 1.81, "Yb": 5.44}, "method": "Learned potentials made this structure. NEP89 quenched the two films, and PET-MAD relaxed them, and then, with every mass set to 25 u, melted the middle of the stack at 5000 K, held it at 3200 K for 4.5 ps, cooled it to 1400 K in 9 ps and then to 100 K, and relaxed it. r²SCAN in VASP at 420 eV (PAW, Γ point, dipole correction) then relaxed it for up to 12 steps, towards 0.12 eV/Å. Atoms tagged 0 stayed where the potentials put them, and those tagged 2 moved as one body. A threshold shift is the vacuum step of a blank, which is the same stack with a layer of HfO₂, less this stack's. The learned potential is poor for open 4f shells, so it melted Lu in place of Yb, and only the DFT relaxation tells the two apart. There Yb is trivalent, with its 4f electrons held in the core, so their levels are left out of the gap. Our DFT code has no PAW file of Eu, Gd or Yb with 4f in the core, so VASP calculated these cells. The undoped ones are our DFT code's.", "check_against_measurements": "This method missed its check: for six elements, differences between mean shifts were 0.32 V off, where 0.25 was allowed and predicting no change gives 0.44. That supports a large change's direction, and not its size. The other quantities are unchecked. No measured shift was compared for Yb.", "limits": "There is no silicon channel, gate metal or fixed charge, and the layer was put at the interface by hand. The potentials have no explicit long-range electrostatics. PET-MAD's energies favour large dipoles more than r²SCAN's do, so it probably exaggerates differences between layers. The slab's free faces can set its gap. The melt's height is fixed by an assumed volume for each oxide, which the added thickness mostly repeats.", "note": "This is one small glass. Its step scatters from glass to glass by 0.6 to 1.2 V, depending on the layer, so only the mean of many is a prediction. A state's shares are of its weight inside VASP's PAW spheres, and another division would give other shares.", "zero_of_the_shifts": "The blank only adds HfO₂ to HfO₂, which should shift nothing, yet its vacuum step lies 0.26 ± 0.05 V from that of the stack with no layer, for an unknown cause. So the zero of these shifts is unsure by about that much, and those from the blank were mostly more negative than the measured ones.", "threshold_shift_of_all_cells_V": {"mean": 0.003, "standard_error": 0.075, "cells": 128, "mean_from_the_stack_with_no_layer": 0.268}, "r2SCAN": {"vacuum_step_hafnia_less_silica_eV": -2.554, "slab_gap_eV": 3.787, "highest_filled_state_shares": {"Si": 0.01, "O": 0.93, "Hf": 0.0, "Ta": 0.0, "Yb": 0.07}, "lowest_empty_state_shares": {"Si": 0.0, "O": 0.14, "Hf": 0.86, "Ta": 0.0, "Yb": 0.0}, "threshold_shift_V": 0.579, "largest_force_left_eV_per_angstrom": 0.084, "dopants": {"Ta": {"effective_coordination_number": 5.73, "oxygen_bond_angstrom": 1.983, "share_of_its_oxygens_on_Si": 0.27, "share_of_its_oxygens_on_Hf": 0.64}, "Yb": {"effective_coordination_number": 4.8, "oxygen_bond_angstrom": 2.173, "share_of_its_oxygens_on_Si": 0.62, "share_of_its_oxygens_on_Hf": 0.41}}, "Si_O_Si_bridges": 39, "oxygens_on_one_Si": 18, "O_O_bonds": 0}, "structure_from_the_learned_potentials": {"cell_angstrom": [10.5, 10.5, 29.0], "elements": "Si Si O O O Si O Si Si O O Si O O Si O O O O O O Si O O Si Si Si Si O O O Si O O O O Si O Si O O O O O Si O O O Si O O Si O Si O O Si O O O Si O Si O O O O O Si O Si O O O O Hf O Hf O Hf O O Hf O Hf Hf O O Hf O O O Hf O Hf O Hf O O O Hf O Hf O Hf Hf O Hf O O O O O O O O O O O O Hf O O O O Hf Hf O O Hf O O O Hf Hf Hf O Hf O O Hf O O O O Ta Yb O O Ta Yb O O Yb Yb O O O O O Yb Yb O O O O", "tags": "0110110001000111101101101011110110011101111111001001001110100000110001002121111122221222211212122111112211122121112121212212121212222122211122111111111111111111111111", "positions_angstrom": [[5.265, 9.789, 6.098], [7.52, 5.786, 9.128], [1.482, 7.452, 14.965], [4.364, 3.748, 6.503], [8.6, 5.299, 10.244], [0.085, 4.207, 12.909], [2.082, 4.79, 7.154], [4.171, 7.804, 8.112], [0.012, 1.104, 6.825], [2.294, 7.192, 12.367], [4.382, 6.175, 7.831], [0.307, 8.926, 5.834], [2.952, 1.602, 7.308], [1.473, 0.334, 12.188], [7.647, 8.216, 10.588], [9.872, 5.733, 15.957], [7.055, 3.736, 14.775], [5.263, 8.869, 7.476], [9.324, 0.415, 12.267], [3.751, 9.625, 11.947], [6.665, 4.502, 8.624], [0.972, 7.718, 11.467], [1.795, 2.931, 9.034], [0.81, 10.486, 5.937], [0.123, 10.266, 12.894], [8.231, 9.89, 6.07], [0.557, 5.386, 16.929], [7.196, 7.723, 13.482], [0.42, 6.507, 10.54], [0.98, 3.148, 13.675], [0.596, 0.721, 8.323], [1.946, 6.423, 13.836], [0.474, 5.763, 13.345], [3.448, 6.298, 5.462], [4.139, 8.991, 5.172], [8.013, 7.674, 12.086], [2.46, 10.124, 11.103], [7.712, 2.134, 9.657], [2.056, 1.378, 8.641], [1.585, 8.862, 10.521], [9.027, 8.295, 9.699], [1.713, 4.331, 16.487], [6.702, 6.994, 9.935], [4.283, 5.311, 11.376], [10.196, 5.069, 10.148], [6.607, 5.052, 12.534], [1.498, 8.148, 5.043], [10.365, 4.466, 8.63], [5.272, 4.264, 11.99], [6.758, 9.815, 5.412], [2.825, 8.132, 7.253], [6.44, 3.044, 9.387], [8.307, 6.558, 7.923], [2.994, 7.885, 5.646], [4.036, 8.066, 9.645], [2.785, 0.586, 9.842], [7.657, 4.827, 13.735], [8.932, 0.849, 6.462], [9.054, 6.856, 19.583], [9.318, 9.075, 5.144], [3.603, 5.219, 6.723], [0.397, 2.699, 6.715], [4.455, 2.186, 7.11], [5.073, 0.924, 6.273], [5.795, 3.16, 10.913], [0.196, 4.051, 11.293], [5.297, 2.321, 8.509], [10.45, 8.149, 7.252], [1.056, 3.74, 7.823], [7.802, 8.908, 14.421], [9.045, 8.014, 8.081], [8.076, 9.159, 7.504], [2.036, 5.57, 23.898], [3.744, 9.797, 18.218], [9.031, 5.57, 23.894], [5.466, 8.513, 18.423], [0.762, 9.827, 18.069], [3.684, 5.716, 19.793], [5.623, 7.945, 13.255], [7.489, 0.392, 19.893], [9.024, 2.761, 23.954], [2.03, 0.32, 23.904], [0.282, 1.612, 23.532], [0.286, 0.358, 21.948], [0.036, 0.362, 16.455], [9.038, 9.449, 22.434], [9.036, 0.321, 23.906], [0.282, 3.084, 22.145], [3.783, 6.86, 23.53], [8.633, 0.95, 16.568], [0.964, 6.713, 17.84], [5.533, 8.01, 23.957], [7.434, 5.767, 19.834], [5.529, 0.319, 23.89], [2.072, 8.279, 18.579], [7.291, 0.353, 21.948], [2.034, 4.197, 22.426], [5.918, 7.077, 19.685], [2.026, 4.437, 20.179], [2.189, 1.702, 16.57], [5.512, 3.439, 18.278], [5.489, 9.945, 20.214], [9.029, 4.195, 22.428], [7.269, 5.606, 21.948], [0.212, 5.822, 19.849], [3.596, 0.488, 19.899], [0.264, 10.409, 14.514], [5.526, 4.2, 22.43], [2.036, 2.762, 23.955], [0.09, 4.448, 18.269], [2.033, 8.012, 23.956], [0.164, 1.855, 18.038], [2.055, 9.637, 20.265], [6.802, 2.026, 18.885], [7.288, 8.33, 22.145], [9.085, 1.66, 20.023], [5.529, 5.568, 23.908], [9.119, 9.698, 20.321], [3.771, 0.351, 21.943], [9.024, 4.389, 20.32], [5.534, 9.441, 22.427], [5.526, 2.76, 23.955], [1.936, 7.014, 20.136], [3.784, 8.326, 22.137], [6.084, 0.443, 15.662], [3.778, 1.61, 23.524], [2.013, 3.028, 18.273], [3.78, 3.074, 22.129], [5.435, 4.46, 20.224], [7.283, 6.859, 23.532], [0.286, 8.33, 22.135], [0.288, 5.607, 21.943], [7.276, 3.08, 22.135], [0.225, 0.485, 19.774], [0.286, 6.864, 23.526], [2.035, 9.448, 22.428], [3.788, 5.603, 21.946], [3.954, 0.733, 16.505], [3.971, 1.461, 14.517], [3.629, 9.612, 15.538], [7.279, 1.614, 23.526], [9.038, 8.01, 23.958], [3.692, 4.427, 18.25], [7.21, 4.598, 18.179], [0.077, 8.544, 12.619], [7.568, 9.724, 16.287], [2.699, 3.374, 14.741], [3.787, 7.247, 18.349], [6.355, 1.102, 13.175], [5.805, 2.29, 14.53], [9.899, 7.552, 14.867], [9.006, 4.14, 13.243], [6.862, 9.581, 10.734], [8.832, 3.051, 18.487], [4.384, 7.368, 11.482], [4.018, 1.902, 18.542], [7.199, 9.786, 18.242], [9.388, 9.038, 16.4], [3.049, 5.358, 14.172], [7.825, 6.388, 14.271], [7.573, 0.924, 11.354], [4.731, 9.918, 13.806], [4.759, 3.435, 13.323], [1.914, 1.697, 19.908], [5.095, 2.771, 16.355], [6.272, 8.301, 16.613]]}, "structure_after_r2SCAN": {"cell_angstrom": [10.5, 10.5, 29.0], "elements": "Si Si O O O Si O Si Si O O Si O O Si O O O O O O Si O O Si Si Si Si O O O Si O O O O Si O Si O O O O O Si O O O Si O O Si O Si O O Si O O O Si O Si O O O O O Si O Si O O O O Hf O Hf O Hf O O Hf O Hf Hf O O Hf O O O Hf O Hf O Hf O O O Hf O Hf O Hf Hf O Hf O O O O O O O O O O O O Hf O O O O Hf Hf O O Hf O O O Hf Hf Hf O Hf O O Hf O O O O Ta Yb O O Ta Yb O O Yb Yb O O O O O Yb Yb O O O O", "tags": "0110110001000111101101101011110110011101111111001001001110100000110001002121111122221222211212122111112211122121112121212212121212222122211122111111111111111111111111", "positions_angstrom": [[5.265, 9.789, 6.098], [7.519, 5.781, 9.122], [1.484, 7.269, 14.922], [4.364, 3.748, 6.503], [8.58, 5.268, 10.246], [0.064, 4.065, 12.851], [2.082, 4.79, 7.154], [4.171, 7.804, 8.112], [0.012, 1.104, 6.825], [2.307, 7.04, 12.327], [4.382, 6.175, 7.831], [0.307, 8.926, 5.834], [2.952, 1.602, 7.308], [1.507, 0.207, 12.176], [7.664, 8.179, 10.599], [9.92, 5.395, 15.827], [7.04, 3.571, 14.748], [5.263, 8.869, 7.476], [9.35, 0.321, 12.211], [3.785, 9.502, 11.868], [6.665, 4.502, 8.624], [0.992, 7.635, 11.439], [1.801, 2.93, 9.036], [0.81, 10.486, 5.937], [0.136, 10.152, 12.854], [8.231, 9.89, 6.07], [0.529, 4.923, 16.841], [7.192, 7.536, 13.406], [0.409, 6.441, 10.529], [0.953, 2.992, 13.598], [0.596, 0.721, 8.323], [1.954, 6.249, 13.782], [0.463, 5.619, 13.292], [3.448, 6.298, 5.462], [4.139, 8.991, 5.172], [8.065, 7.542, 12.052], [2.485, 10.031, 11.054], [7.785, 2.09, 9.518], [2.056, 1.378, 8.641], [1.597, 8.772, 10.487], [9.029, 8.286, 9.701], [1.693, 3.86, 16.428], [6.687, 6.981, 9.936], [4.278, 5.098, 11.295], [10.173, 5.025, 10.138], [6.574, 4.918, 12.528], [1.498, 8.148, 5.043], [10.365, 4.466, 8.63], [5.282, 4.084, 11.949], [6.758, 9.815, 5.412], [2.825, 8.132, 7.253], [6.501, 3.004, 9.324], [8.307, 6.558, 7.923], [2.994, 7.885, 5.646], [4.022, 8.041, 9.644], [2.78, 0.556, 9.835], [7.641, 4.659, 13.706], [8.932, 0.849, 6.462], [9.063, 6.354, 19.513], [9.318, 9.075, 5.144], [3.603, 5.219, 6.723], [0.397, 2.699, 6.715], [4.455, 2.186, 7.11], [5.073, 0.924, 6.273], [5.928, 3.011, 10.903], [0.163, 3.955, 11.24], [5.297, 2.321, 8.509], [10.45, 8.149, 7.252], [1.056, 3.74, 7.823], [7.693, 8.77, 14.336], [9.045, 8.014, 8.081], [8.076, 9.159, 7.504], [2.012, 5.05, 23.788], [3.713, 9.331, 18.07], [9.008, 5.05, 23.784], [5.464, 8.065, 18.294], [0.762, 9.362, 17.991], [3.604, 5.224, 19.717], [5.623, 7.708, 13.126], [7.476, -0.088, 19.815], [9.001, 2.241, 23.844], [2.006, -0.2, 23.794], [0.259, 1.092, 23.422], [0.263, -0.162, 21.838], [0.058, 0.014, 16.424], [9.014, 8.929, 22.324], [9.012, -0.199, 23.796], [0.258, 2.564, 22.036], [3.76, 6.34, 23.42], [8.652, 0.656, 16.645], [0.999, 6.21, 17.774], [5.509, 7.49, 23.847], [7.447, 5.268, 19.733], [5.505, -0.2, 23.78], [2.051, 7.792, 18.514], [7.267, -0.167, 21.838], [2.01, 3.678, 22.317], [6.058, 6.646, 19.484], [1.97, 3.917, 20.089], [2.165, 1.219, 16.509], [5.492, 2.984, 18.26], [5.453, 9.427, 20.117], [9.005, 3.675, 22.318], [7.246, 5.086, 21.838], [0.18, 5.3, 19.749], [3.59, -0.033, 19.778], [0.239, 10.296, 14.475], [5.503, 3.68, 22.321], [2.012, 2.242, 23.845], [-0.034, 4.007, 18.13], [2.01, 7.492, 23.846], [0.204, 1.424, 18.017], [2.056, 9.119, 20.18], [6.744, 1.553, 18.871], [7.264, 7.81, 22.035], [9.073, 1.147, 19.904], [5.505, 5.048, 23.799], [9.103, 9.207, 20.228], [3.748, -0.169, 21.833], [9.014, 3.878, 20.236], [5.51, 8.922, 22.317], [5.502, 2.24, 23.845], [1.892, 6.502, 20.067], [3.761, 7.807, 22.027], [6.111, 0.239, 15.65], [3.755, 1.091, 23.414], [2.042, 2.507, 18.195], [3.757, 2.554, 22.02], [5.408, 4.009, 20.147], [7.259, 6.34, 23.422], [0.263, 7.81, 22.025], [0.264, 5.088, 21.833], [7.252, 2.56, 22.026], [0.214, -0.006, 19.692], [0.262, 6.344, 23.416], [2.011, 8.928, 22.319], [3.764, 5.084, 21.836], [3.971, 0.345, 16.37], [3.998, 1.225, 14.451], [3.77, 9.303, 15.313], [7.255, 1.094, 23.416], [9.015, 7.49, 23.848], [3.653, 3.955, 18.201], [7.198, 4.093, 18.103], [0.102, 8.438, 12.601], [7.528, 9.449, 16.22], [2.701, 3.122, 14.617], [3.787, 6.796, 18.372], [6.427, 0.95, 13.155], [5.807, 2.107, 14.511], [9.913, 7.248, 14.791], [8.981, 3.976, 13.184], [6.894, 9.548, 10.816], [8.793, 2.511, 18.341], [4.378, 7.165, 11.394], [4.01, 1.431, 18.463], [7.161, 9.363, 18.167], [9.363, 8.752, 16.277], [3.004, 5.132, 14.127], [7.831, 6.223, 14.23], [7.627, 0.932, 11.287], [4.883, 9.753, 13.611], [4.762, 3.236, 13.272], [1.927, 1.165, 19.819], [5.071, 2.496, 16.324], [6.244, 7.986, 16.474]]}, "run_times": ["melt and quench of 2 cells with the learned potential PET-MAD, 64 runs (166 atoms): 2,061 to 5,567 s each on 4 vCPUs (AMD EPYC, Intel Xeon).", "r²SCAN relaxation in VASP, 128 runs (166 atoms): 935 to 7,889 s each on 16 vCPUs (AMD EPYC, Intel Xeon).", "HSE06 single point in VASP, 4 runs (166 atoms): 1,552 to 1,945 s each on 16 vCPUs (AMD EPYC)."]}